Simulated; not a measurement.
{"formula": "Cs2AcPuO6", "space_group": "Fm-3m", "property": "altermagnetism and spin splitting", "method": {"name": "r²SCAN+U (U = 1 eV on Pu)", "program": "dft", "known_error": "Its classing of a given order agreed with a second analysis for all 137 antiferromagnets in our tests, so it is as sure as the calculated order and structure."}, "notes": ["In the calculated order, spins are opposed in half of the Pu–Pu pairs at 6.41 Å and in all at 9.06 Å. The real crystal's pattern can be another.", "The values leave out spin–orbit coupling.", "The remaining notes are on the crystal's structure and ground state.", "The moments on plutonium are the spins alone, without the orbital moment, which opposes the spin and is usually as large or larger. The real moments on plutonium, and their order, may be quite different, or they may vanish.", "With spin–orbit coupling a gap in r²SCAN+U is usually too narrow, so it needn't be nearer the real one than the gap without.", "r²SCAN+U can choose the wrong magnetic order, or give one to a crystal that really has none."], "values": {"is_altermagnet": false, "largest_spin_moment_within_a_sphere_μB": 1.31}, "structure": {"cell": {"a": 9.059}, "sites": [["Cs", "8c", 0.25, 0.25, 0.25], ["Ac", "4a", 0, 0, 0], ["Pu", "4b", 0.5, 0.5, 0.5], ["O", "24e", 0.2771, 0, 0]], "relaxed_in": "r²SCAN+U (U = 1 eV on Pu)", "starting_structure": "a calculated one from the Alexandria database"}, "ground_state": {"method": "r²SCAN+U", "program": "dft", "energy_above_hull_meV_per_atom": 9, "magnetic_order": "antiferromagnetic"}, "notes_on_the_results": {"notes": ["It isn't an altermagnet, since a translation takes one spin's atoms to the other's, which makes the two spins' bands the same at every k-point. None of the orders that were searched is one."]}}